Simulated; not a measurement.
{"formula": "BaLa5Te6", "space_group": "C2/m", "property": "Bader charges", "method": {"name": "r²SCAN+rVV10, with Bader's analysis of the density", "program": "our DFT code", "known_error": "In our tests on over 100 crystals, our DFT code's and VASP's mean charges of an element differed by 0.01 e in the median, and by about 0.3 e at most, in perchlorates, where our DFT code's match a calculation with all the electrons."}, "notes": ["A Bader charge is not an oxidation state: in a salt it's usually smaller, and in an alloy it also counts how the atoms share the space.", "Our own script averages the atoms' charges, and gives any maximum of the density on a bond between two like atoms of a non-metal or metalloid to those atoms.", "Electrons between the atoms, as in an electride, count as an atom's unless the density has a maximum there.", "The values leave out spin–orbit coupling."], "structure": {"cell": {"a": 8.019, "b": 13.811, "c": 8.019, "beta": 109.3}, "sites": [["Ba", "2a", 0, 0, 0], ["La", "2d", 0, 0.5, 0.5], ["La", "4g", 0, 0.3336, 0], ["La", "4h", 0, 0.1599, 0.5], ["Te", "4i", 0.2593, 0, 0.7491], ["Te", "8j", 0.2424, 0.3284, 0.7421]], "relaxed_in": "r²SCAN+rVV10", "starting_structure": "a calculated one from the Alexandria database"}, "values": {"mean_charges_e": {"Ba": 1.24, "La": 1.52, "Te": -1.47}, "mean_basin_volumes_Å3": {"Ba": 27.4, "La": 25.2, "Te": 44.3}}, "ground_state": {"method": "r²SCAN+rVV10", "program": "our DFT code", "energy_above_hull_meV_per_atom": 24, "magnetic_order": "none"}, "run_times": {"this_property": ["Our DFT code, r²SCAN+rVV10 single point with Bader charges (12 atoms, 216 k-points): 34 s on 16 vCPUs (Intel Xeon)."]}}